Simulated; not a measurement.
{"formula": "Ag3AmS3", "space_group": "R-3", "property": "orbital make-up of the electronic states", "method": {"name": "r²SCAN, with Löwdin's projections of the states", "program": "our DFT code", "known_error": "In our tests on 61 crystals, our DFT code and VASP agreed within 0.05 eV on a centre and 1 point on a share nine times in ten, but another choice of orbitals often changes a share by 10 to 60% of itself, and typically moves a centre by 0.1 eV, or by 0.3 for an early metal's d and 0.7 for a metal's p."}, "notes": ["Our DFT code projects the states on free atoms' orbitals, made orthogonal by Löwdin's method, and our own script averages over energy, so counts and shares are approximate.", "A shell's centre is the mean energy of the middle 80% of its filled states, over all its element's atoms, and its marks are the means around their 10% and 90% points. Its count includes its share of the bonds, so a formally empty shell has one too.", "Energies are from the Fermi level, and states are counted down to −12 eV, or −17 for Am 6d and S 3p. A shell may have gaps between its marks, so its centre is a mean and needn't be a level. Weight in a distant band can pull a mark far out, and the centre too.", "In reality the 5f states of Am are much changed by spin–orbit coupling and by correlation, which are left out, so their figures are only a rough guide.", "Densities of states are of both spins, and are converged to about 5%, except beside narrow peaks and in dips. Those at the Fermi level are averaged over about 0.1 eV, so beside a steep edge they take in its tail.", "The rest of the states lies in shells that aren't named, such as most elements' outer s, or in no orbital, as between the atoms. Most metals' empty p shells aren't projected on, so their neighbours' counts and shares take in part of that weight.", "The d shell of Am is wide enough to take in part of the neighbours' states, so its weight in the filled states and at the Fermi level can be too high.", "The remaining notes are on the crystal's structure and ground state.", "Nearly all the compounds of Am from which the hull is built are copies of like elements' compounds, so a missing competing phase is likelier than usual.", "A partly filled 5f shell has several states in r²SCAN, and a calculation can end in one that is up to 0.1 eV per atom above the lowest, with another gap and another ranking of the magnetic orders. In our tests against measurement, r²SCAN bound trivalent americium too weakly, by about 0.8 eV for each Am atom, and tetravalent by 0.4. So it can make americium divalent where it really isn't.", "The ground state's moments on americium are the spins alone, without the orbital moments that spin–orbit coupling brings. In trivalent americium, the usual kind, the orbital moment cancels the spin, so americium may really have no moment.", "r²SCAN puts the filled 5f levels of americium too high and the empty ones too low, which can close a gap, and then makes its magnetic order unreliable.", "r²SCAN can give a metal moments that are too large, or that the real one lacks, and can choose the wrong order."], "values": {"filled_shells": {"Ag 4d": {"electrons_per_atom": 9.8, "centre_eV": -3.96, "lower_mark_eV": -5.2, "upper_mark_eV": -2.1}, "Am 6d": {"electrons_per_atom": 2.0, "centre_eV": null, "lower_mark_eV": null, "upper_mark_eV": -1.5}, "Am 5f": {"electrons_per_atom": 6.5, "centre_eV": -0.7, "lower_mark_eV": -1.6, "upper_mark_eV": -0.3}, "S 3p": {"electrons_per_atom": 4.7, "centre_eV": -3.28, "lower_mark_eV": -5.3, "upper_mark_eV": -1.0}}, "states_at_the_fermi_level_per_eV_per_atom": 0.45, "mean_states_per_eV_per_atom_in_ranges_from_the_fermi_level": {"−1.5 to 0 eV": 1.04, "−0.3 to 0 eV": 0.56, "0 to 0.3 eV": 0.38, "0 to 1.5 eV": 0.1}, "shares_at_the_fermi_level_percent": {"Am 5f": 62, "S 3p": 25, "Ag 4d": 6, "Am 6d": 1, "the rest": 5}, "states_at_the_fermi_level_per_eV_per_atom_of_its_element": {"Ag 4d": 0.067, "Am 6d": 0.04, "Am 5f": 1.96, "S 3p": 0.26}}, "structure": {"cell": {"a": 7.249, "c": 20.314}, "sites": [["Ag", "18f", 0.0029, 0.3187, 0.1231], ["Am", "6c", 0, 0, 0.3338], ["S", "18f", 0.002, 0.3522, 0.9231]], "relaxed_in": "r²SCAN", "starting_structure": "a guess, made by putting other elements into another crystal's structure, with its cell estimated from like compounds, by learned potentials and a fit to DFT's volumes"}, "ground_state": {"method": "r²SCAN", "program": "our DFT code", "energy_above_hull_meV_per_atom": 23, "magnetic_order": "ferromagnetic"}, "notes_on_the_results": {"notes": ["Part of Am 6d lies far down, among the s bands, which pull its lower mark down to −13.2 eV, and can pull its centre too, which comes out at −5.12 eV, so neither is given as a value.", "Within 1.5 eV of the Fermi level the density of states, per eV and atom and averaged over about 0.1 eV, is highest (1.68) at −0.75 eV. It stays above half of that from −0.88 to −0.43 eV. Unaveraged, it is under 0.002, as in a gap or a very light band, from about +0.57 to +1.02 eV.", "The remaining notes are on the crystal's structure and ground state.", "Spin–orbit coupling takes the ground state's density of states at the Fermi level from 0.45 to 0.59 per eV per atom."]}, "run_times": {"this_property": ["Our DFT code, r²SCAN single point with density of states (14 atoms, 6×6×6 k-mesh, 11×11×11 k-mesh for the density of states, spin-polarised): 2.3 min on 16 vCPUs (Intel Xeon)."]}}